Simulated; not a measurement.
{"title": "an adsorbed TaO taking F from the terrace, and leaving as TaOF, on Ta(110) with 4 F on the cell's terrace", "sort": "a metal adatom's uptake of a ligand, and its desorption", "process": "chemical etching, by neutral molecules or atoms in a vacuum, with no ions, light or solvent", "equation": "*TaO + *F → TaOF(g)", "notation": "A star marks an atom or group that is bound to the metal, and (g) one molecule in the gas. The adatom is written with every ligand that touches it, whether or not that also touches the terrace.", "surface": "Ta(110), with one Ta adatom as *TaO, and 4 further F on the terrace in each cell (3.3 per nm²). A learned potential relaxed 240 arrangements, and DFT 3 of the lowest that have just those ligands on the adatom, a further F near it and a whole terrace. The lowest that kept those ligands and the terrace in DFT began the search for paths. But the energies count from a form that r²SCAN+rVV10 puts about 0.28 eV lower. It came from a later check, which compared the minima that DFT had already met with any new ones that a learned potential proposed and DFT relaxed, with the further F at any distance. Another may be lower still.", "series": [{"series": "A metal's adatom takes a ligand from the terrace and desorbs (the element that it takes: F; the atoms of that element that it already has: 0; its other ligands, which are O atoms: 1; the atoms of that element on the cell's terrace: 4)", "what_changes": "the metal and its face", "here": "Ta on Ta(110)"}, {"series": "A metal's adatom takes a ligand from the terrace and desorbs (the metal and its face: Ta on Ta(110); the atoms of that element that it already has: 0; its other ligands, which are O atoms: 1; the atoms of that element on the cell's terrace: 4)", "what_changes": "the element that it takes", "here": "F"}, {"series": "A metal's adatom takes a ligand from the terrace and desorbs (the metal and its face: Ta on Ta(110); the element that it takes: F; its other ligands, which are O atoms: 1; the atoms of that element on the cell's terrace: 4)", "what_changes": "the atoms of that element that it already has", "here": 0}, {"series": "A metal's adatom takes a ligand from the terrace and desorbs (the metal and its face: Ta on Ta(110); the element that it takes: F; the atoms of that element that it already has: 0; its other ligands, which are O atoms: 1)", "what_changes": "the atoms of that element on the cell's terrace", "here": 4}], "method": {"slab": "The slab was cut from the bulk crystal, with 4 atomic layers. The lowest 2 are held at the bulk's places. For this record DFT relaxed all but the 32 held atoms of the slab's 70 (Ta₆₅OF₄), in a periodic cell of 11.41 by 11.41 Å at 109° (1.23 nm²) that is 22.5 Å high.", "dft": "Plane-wave PAW DFT, with a cutoff of 570 eV (around which the plane waves fade out), a 3×3 mesh of k-points shifted from Γ by 0.5 and 0.5 of a step, Gaussian smearing of 0.2 eV and a dipole correction. Each gas is one molecule in a box, at the same cutoff. Structures were converged on r²SCAN+rVV10's own forces, to 0.03 eV/Å unless a doubt says otherwise, by our optimiser, in which a learned potential only chooses the next point. Each energy is then a single point with a search for lower electronic states, magnetic ones included. The values in rev-vdW-DF2 and RPBE are such single points on r²SCAN+rVV10's structures, and not those methods' own minima or saddles. RPBE has no dispersion term, so can put a state that dispersion binds, as it does a large adsorbed molecule, far too high.", "search": "Paths were searched with the potential PET-MAD (PET-MAD-S 1.6, learned from r²SCAN without spin), with D3(BJ) added. From 2 choices of reacting atoms it relaxed 380 poses with the bonds half made, tried to climb from 6 of them to saddles, and drove the bonds from 40 other starts, and found 44 paths, repeats included. The choices were of these sorts: with F pulled along the terrace; with F pulled off the terrace. One of the lowest paths was then tried in DFT. Each saddle has a negative curvature in DFT, and was followed down on both sides. A lower path, or another reaction altogether, may exist. Beside those counts, a second search from 44 new starts, with another learned potential, offered DFT two further paths. A further search with the first potential set a terrace's F down all around the group, and pulled it in from 8 places where it came to rest. DFT's choice at that stage came from this last search, and the count of DFT's tries is of its paths alone. The path from those searches leaves out a move of over 1 Å on the terrace. So a learned potential tried 266 hops, turns and uptakes, in search of a whole route, with any minima that the terrace's symmetry or an exchange of like atoms relates taken as one. DFT sized 1 route, by a few steps of relaxation at new minima, and across the proposed modes of new saddles. The record gives the best that DFT then followed, with each saddle converged and followed down on both sides. Not every saddle's vibrations were calculated, and at those without, only a few directions were tested for a second negative curvature.", "zero_point_terms": "They are harmonic, from the vibrations of 8 atoms at and around the reacting bonds, with all the others held.", "warnings": "The optimiser's points go through the program's interface for dynamics, which can warn of a trajectory's energy whenever the search jumps to an unrelated structure. A real change of electronic state at a given structure shows against its single point, and is then listed as a doubt."}, "known_errors": ["This sort of step hasn't been checked against measurements. In a related check of 14 measured bonds of H, O, Cl and I atoms to metals, r²SCAN+rVV10 overbound by a mean 12% (28% in the four with a halogen), where RPBE erred by 5%.", "In 25 such steps whose site and path were searched again, from other seeds and harder, the barrier moved by a mean 0.09 eV (16%). It fell by 0.1 to 0.2 eV in four, and rose by 0.1 to 0.5 eV in six. ", "Energies are electronic ones, extrapolated to no smearing, with no zero-point, thermal or entropy terms and no spin–orbit coupling. They hold for this slab and coverage, and the slab's size wasn't varied for this case.", "The adatom stands for one that a step edge, an ion or earlier etching has supplied, and the cost of making it isn't included. Real metals often etch through a thicker reacted layer, or as dimers and trimers, which weren't calculated."], "doubts": ["Some of these results are doubtful; see the notes after them."], "reacting_bonds": {"mechanism_searched": "The adatom binds one more F, which may also stay bound to the terrace. The path ends at the adsorbed TaOF, if that has a minimum, and the desorption is then given only as an energy.", "bonds_to_form": ["Ta65–F68"], "bonds_free_to_break_or_stay": ["Ta51–F68", "Ta55–F68", "Ta56–F68"]}, "outcome": "6 saddles were found on the path. The step's largest rise is from the surface before the step to the products apart. At the path's end the new ligand is on 1 terrace atom.", "values": [{"quantity": "barrier", "definition": "The energy of saddle 6 less that of the surface before the step. It's the path's largest rise from a minimum to a later saddle.", "eV": {"r²SCAN+rVV10": 0.64, "rev-vdW-DF2": 0.5, "RPBE": 0.56}, "agreement": "The slab's 2 methods with dispersion span 0.14 eV, or 22% of r²SCAN+rVV10's value.", "zero_point_term_to_add_eV": {"r²SCAN+rVV10": -0.02}}, {"quantity": "reverse barrier", "definition": "The energy of saddle 6 less that of the path's end. It's the largest such rise on the way back from the path's end, from a minimum that has the new bond, and before any clearly lower one that lacks it.", "eV": {"r²SCAN+rVV10": 0.51, "rev-vdW-DF2": 0.5, "RPBE": 0.55}, "agreement": "The slab's 2 methods with dispersion span 0.01 eV, or 2% of r²SCAN+rVV10's value.", "zero_point_term_to_add_eV": {"r²SCAN+rVV10": -0.02}}, {"quantity": "largest rise", "definition": "Each method's own largest rise from one state to a later one, between the reactants and the products, among the states that it calculated. In r²SCAN+rVV10 it's from the surface before the step to the products apart.", "eV": {"r²SCAN+rVV10": 5.86, "rev-vdW-DF2": 5.21, "RPBE": 4.09}, "agreement": "The slab's 2 methods with dispersion span 0.65 eV, or 11% of r²SCAN+rVV10's value.", "zero_point_term_to_add_eV": {"r²SCAN+rVV10": -0.04}}, {"quantity": "reaction energy", "definition": "The energy of the products apart less that of the surface before the step. It's negative where the step releases energy. The surface after is the lowest of 4 relaxed forms.", "eV": {"r²SCAN+rVV10": 5.86, "rev-vdW-DF2": 5.2, "RPBE": 4.09}, "agreement": "The slab's 2 methods with dispersion agree on the sign, and span 0.66 eV, or 11% of r²SCAN+rVV10's value. RPBE, without dispersion, has the same sign as r²SCAN+rVV10.", "zero_point_term_to_add_eV": {"r²SCAN+rVV10": -0.04}}, {"quantity": "reaction energy before anything leaves", "definition": "The energy of the path's end less that of the surface before the step. The path's end may not be the adsorbed product's lowest form.", "eV": {"r²SCAN+rVV10": 0.14, "rev-vdW-DF2": 0.0, "RPBE": 0.01}, "agreement": "The slab's 2 methods with dispersion span 0.14 eV, or 100% of r²SCAN+rVV10's value.", "zero_point_term_to_add_eV": {"r²SCAN+rVV10": -0.01}}, {"quantity": "desorption energy of what leaves", "definition": "The energy of the products apart less that of the path's end. It includes the surface's relaxation afterwards, and no barrier to it was searched for. The path's end may not be the adsorbed product's lowest form.", "eV": {"r²SCAN+rVV10": 5.72, "rev-vdW-DF2": 5.21, "RPBE": 4.08}, "agreement": "The slab's 2 methods with dispersion agree on the sign, and span 0.51 eV, or 9% of r²SCAN+rVV10's value. RPBE, without dispersion, has the same sign as r²SCAN+rVV10.", "zero_point_term_to_add_eV": {"r²SCAN+rVV10": -0.04}}, {"quantity": "reaction energy to the lowest adsorbed product found", "definition": "The energy of the lowest adsorbed product found, less that of the surface before the step. It came from a later check, which compared the minima that DFT had already met with any new ones that a learned potential proposed and DFT relaxed. No path to it is given. In it the adatom is on 4 terrace atoms, and has F at 1.88 Å (clear of the terrace) and O at 1.92 Å (on 2 terrace atoms).", "eV": {"r²SCAN+rVV10": -0.39, "rev-vdW-DF2": -0.54, "RPBE": -0.84}, "agreement": "The slab's 2 methods with dispersion agree on the sign, and span 0.15 eV, or 38% of r²SCAN+rVV10's value. RPBE, without dispersion, has the same sign as r²SCAN+rVV10."}, {"quantity": "desorption energy from the lowest adsorbed product found", "definition": "The energy of the products apart less that of this adsorbed product. No barrier to it was searched for.", "eV": {"r²SCAN+rVV10": 6.25, "rev-vdW-DF2": 5.74, "RPBE": 4.92}, "agreement": "The slab's 2 methods with dispersion agree on the sign, and span 0.51 eV, or 8% of r²SCAN+rVV10's value. RPBE, without dispersion, has the same sign as r²SCAN+rVV10."}], "rate_constants": {"about": "log₁₀ of rates in s⁻¹ over one saddle at one site, by harmonic transition-state theory. Each takes its method's energies, and r²SCAN+rVV10's quantum vibrations of the atoms that the zero-point terms cover, with those under 50 cm⁻¹ raised to that. The spread is that of the methods with dispersion. It isn't the whole error, since tunnelling, other paths, anharmonic motion and the other atoms' entropy are left out. None is given where a barrier is too low for the theory, or from a molecule that the method binds by under 3kT. They haven't been checked against measurements, and aren't rates of growth or etching.", "tables": [{"of": "From the surface before the step over saddle 6. The products lie above this saddle, so the whole step can be far slower.", "rates": [{"celsius": 25, "log10_per_second": {"r²SCAN+rVV10": 2.1, "rev-vdW-DF2": 4.5, "RPBE": 3.5}, "spread_in_decades": 2.4}, {"celsius": 250, "log10_per_second": {"r²SCAN+rVV10": 6.7, "rev-vdW-DF2": 8.1, "RPBE": 7.5}, "spread_in_decades": 1.4}, {"celsius": 600, "log10_per_second": {"r²SCAN+rVV10": 9.2, "rev-vdW-DF2": 10.0, "RPBE": 9.6}, "spread_in_decades": 0.8}]}, {"of": "Backwards from the path's end over saddle 6.", "rates": [{"celsius": 25, "log10_per_second": {"r²SCAN+rVV10": 4.3, "rev-vdW-DF2": 4.3, "RPBE": 3.5}, "spread_in_decades": 0.0}, {"celsius": 250, "log10_per_second": {"r²SCAN+rVV10": 7.9, "rev-vdW-DF2": 7.9, "RPBE": 7.5}, "spread_in_decades": 0.0}, {"celsius": 600, "log10_per_second": {"r²SCAN+rVV10": 9.9, "rev-vdW-DF2": 9.9, "RPBE": 9.6}, "spread_in_decades": 0.0}]}]}, "notes": ["In the surface after the step the other adsorbed F atoms are in the lowest arrangement that was relaxed for this record, so the energies to the gas include their rearranging."], "states": {"about": "All of these are r²SCAN+rVV10's, unless a key names another method. An atom's number is its place in the cell, and a bonded neighbour is any atom within about 1.3 times the sum of the covalent radii, which at a saddle can be a mere contact. Energies count from the surface before the step, with any arriving gas far away. An imaginary wavenumber is from DFT's curvature along a direction that the optimiser's model gave, so its size is a lower limit. Where a molecule has no bound empty level, its LUMO is a state of its box. A d band's centre is taken from 10 eV below the Fermi level to 5 eV above. The dipole is the whole cell's, and is positive where its positive end is on top.", "in_order": [{"state": "the surface before the step", "is": "a minimum", "energy_eV": 0.0, "lengths_Å": {"Ta65–F68": 4.62, "Ta51–F68": 3.48, "Ta55–F68": 4.0, "Ta56–F68": 2.12}, "bonded_neighbours_Å": {"Ta51": "10 Ta at 2.71 to 3.45", "Ta55": "10 Ta at 2.76 to 3.50", "Ta56": "F68 2.12, 10 Ta at 2.77 to 3.45", "Ta65": "O66 1.90, Ta54 2.53, Ta50 2.76, Ta49 2.99, Ta53 3.13", "F68": "Ta52 2.10, Ta56 2.12"}, "bader_charges_e": {"Ta51": -0.17, "Ta55": -0.12, "Ta56": 0.21, "Ta65": 0.45, "F68": -0.77}, "work_function_eV": 4.24, "d_band_centres_from_the_fermi_level_eV": {"Ta51": 0.56, "Ta55": 0.64, "Ta56": 0.59, "Ta65": 0.5}, "dipole_e_Å": 0.53}, {"state": "the path's start", "is": "a minimum", "energy_eV": 0.0, "lengths_Å": {"Ta65–F68": 4.62, "Ta51–F68": 3.48, "Ta55–F68": 4.0, "Ta56–F68": 2.12}}, {"state": "saddle 1", "is": "a saddle", "energy_eV": 0.46, "lengths_Å": {"Ta65–F68": 4.67, "Ta51–F68": 3.43, "Ta55–F68": 3.96, "Ta56–F68": 2.11}, "angles_deg": {"Ta51–F68–Ta65": 146, "Ta55–F68–Ta65": 151, "Ta56–F68–Ta65": 108}, "imaginary_wavenumber_per_cm": 92, "bonded_neighbours_Å": {"Ta51": "10 Ta at 2.71 to 3.50", "Ta55": "10 Ta at 2.77 to 3.51", "Ta56": "F68 2.11, 10 Ta at 2.76 to 3.50", "Ta65": "O66 1.90, Ta54 2.52, Ta50 2.78, Ta49 2.97, Ta53 3.13", "F68": "Ta52 2.10, Ta56 2.11"}, "bader_charges_e": {"Ta51": -0.17, "Ta55": -0.12, "Ta56": 0.25, "Ta65": 0.45, "F68": -0.77}, "work_function_eV": 4.22, "dipole_e_Å": 0.55, "other_bonds_since_the_reactants": "Ta63–F67 parted"}, {"state": "intermediate 1", "is": "a minimum", "energy_eV": 0.3, "lengths_Å": {"Ta65–F68": 4.68, "Ta51–F68": 3.42, "Ta55–F68": 3.96, "Ta56–F68": 2.12}, "other_bonds_since_the_reactants": "Ta57–F67 formed, and Ta63–F67 parted"}, {"state": "saddle 2", "is": "a saddle", "energy_eV": 0.33, "lengths_Å": {"Ta65–F68": 4.69, "Ta51–F68": 3.42, "Ta55–F68": 3.97, "Ta56–F68": 2.11}, "angles_deg": {"Ta51–F68–Ta65": 146, "Ta55–F68–Ta65": 150, "Ta56–F68–Ta65": 107}, "imaginary_wavenumber_per_cm": 110, "bonded_neighbours_Å": {"Ta51": "10 Ta at 2.72 to 3.51", "Ta55": "10 Ta at 2.77 to 3.50", "Ta56": "F68 2.11, 10 Ta at 2.75 to 3.51", "Ta65": "O66 1.90, Ta54 2.53, Ta50 2.78, Ta49 2.98, Ta53 3.14", "F68": "Ta52 2.10, Ta56 2.11"}, "bader_charges_e": {"Ta51": -0.16, "Ta55": -0.12, "Ta56": 0.25, "Ta65": 0.45, "F68": -0.77}, "work_function_eV": 4.22, "dipole_e_Å": 0.54, "other_bonds_since_the_reactants": "Ta57–F67 formed, and Ta63–F67 parted"}, {"state": "intermediate 2", "is": "a minimum", "energy_eV": 0.12, "lengths_Å": {"Ta65–F68": 4.69, "Ta51–F68": 3.47, "Ta55–F68": 3.99, "Ta56–F68": 2.12}, "other_bonds_since_the_reactants": "Ta57–F67 and Ta61–F67 formed, and Ta58–F67 and Ta63–F67 parted"}, {"state": "saddle 3", "is": "a saddle", "energy_eV": 0.2, "lengths_Å": {"Ta65–F68": 5.39, "Ta51–F68": 2.71, "Ta55–F68": 3.48, "Ta56–F68": 2.14}, "angles_deg": {"Ta51–F68–Ta65": 142, "Ta55–F68–Ta65": 142, "Ta56–F68–Ta65": 87}, "imaginary_wavenumber_per_cm": 88, "bonded_neighbours_Å": {"Ta51": "10 Ta at 2.76 to 3.49", "Ta55": "10 Ta at 2.76 to 3.45", "Ta56": "F68 2.14, 10 Ta at 2.76 to 3.49", "Ta65": "O66 1.90, Ta54 2.52, Ta50 2.79, Ta49 2.97, Ta53 3.14", "F68": "Ta56 2.14, Ta52 2.15"}, "bader_charges_e": {"Ta51": -0.08, "Ta55": -0.11, "Ta56": 0.2, "Ta65": 0.43, "F68": -0.79}, "work_function_eV": 4.2, "dipole_e_Å": 0.56, "other_bonds_since_the_reactants": "Ta57–F67 and Ta61–F67 formed, and Ta58–F67 and Ta63–F67 parted"}, {"state": "intermediate 3", "is": "a minimum", "energy_eV": 0.16, "lengths_Å": {"Ta65–F68": 5.71, "Ta51–F68": 2.3, "Ta55–F68": 3.22, "Ta56–F68": 2.22}, "other_bonds_since_the_reactants": "Ta57–F67 and Ta61–F67 formed, and Ta58–F67 and Ta63–F67 parted"}, {"state": "saddle 4", "is": "a saddle", "energy_eV": 0.23, "lengths_Å": {"Ta65–F68": 5.12, "Ta51–F68": 2.2, "Ta55–F68": 2.67, "Ta56–F68": 2.2}, "angles_deg": {"Ta51–F68–Ta65": 69, "Ta55–F68–Ta65": 50, "Ta56–F68–Ta65": 121}, "imaginary_wavenumber_per_cm": 105, "bonded_neighbours_Å": {"Ta51": "F68 2.20, 10 Ta at 2.75 to 3.49", "Ta55": "10 Ta at 2.76 to 3.45", "Ta56": "F68 2.20, 10 Ta at 2.74 to 3.49", "Ta65": "O66 1.89, Ta54 2.52, Ta50 2.78, Ta49 2.99, Ta53 3.20", "F68": "Ta51 2.20, Ta56 2.20"}, "bader_charges_e": {"Ta51": 0.09, "Ta55": -0.01, "Ta56": 0.12, "Ta65": 0.45, "F68": -0.8}, "work_function_eV": 4.18, "dipole_e_Å": 0.57, "other_bonds_since_the_reactants": "Ta57–F67 and Ta61–F67 formed, and Ta52–F68, Ta58–F67 and Ta63–F67 parted"}, {"state": "intermediate 4", "is": "a minimum", "energy_eV": 0.18, "lengths_Å": {"Ta65–F68": 4.69, "Ta51–F68": 2.23, "Ta55–F68": 2.27, "Ta56–F68": 2.26}, "other_bonds_since_the_reactants": "Ta57–F67 and Ta61–F67 formed, and Ta52–F68, Ta58–F67 and Ta63–F67 parted"}, {"state": "saddle 5", "is": "a saddle", "energy_eV": 0.41, "lengths_Å": {"Ta65–F68": 4.36, "Ta51–F68": 2.23, "Ta55–F68": 2.27, "Ta56–F68": 2.24}, "angles_deg": {"Ta51–F68–Ta65": 77, "Ta55–F68–Ta65": 60, "Ta56–F68–Ta65": 140}, "imaginary_wavenumber_per_cm": 114, "bonded_neighbours_Å": {"Ta51": "F68 2.23, 10 Ta at 2.76 to 3.42", "Ta55": "F68 2.27, 10 Ta at 2.71 to 3.43", "Ta56": "F68 2.24, 10 Ta at 2.75 to 3.42", "Ta65": "O66 1.89, Ta54 2.60, Ta50 2.62, Ta49 3.02", "F68": "Ta51 2.23, Ta56 2.24, Ta55 2.27"}, "bader_charges_e": {"Ta51": 0.09, "Ta55": 0.15, "Ta56": 0.11, "Ta65": 0.45, "F68": -0.81}, "work_function_eV": 4.16, "dipole_e_Å": 0.58, "other_bonds_since_the_reactants": "Ta57–F67 and Ta61–F67 formed, and Ta52–F68, Ta58–F67 and Ta63–F67 parted"}, {"state": "intermediate 5", "is": "a minimum", "energy_eV": 0.24, "lengths_Å": {"Ta65–F68": 4.28, "Ta51–F68": 2.22, "Ta55–F68": 2.28, "Ta56–F68": 2.24}, "other_bonds_since_the_reactants": "Ta54–O66, Ta57–F67 and Ta61–F67 formed, and Ta52–F68, Ta53–Ta65, Ta58–F67 and Ta63–F67 parted"}, {"state": "saddle 6", "is": "a saddle", "energy_eV": 0.64, "lengths_Å": {"Ta65–F68": 2.81, "Ta51–F68": 2.19, "Ta55–F68": 2.16, "Ta56–F68": 3.44}, "angles_deg": {"Ta51–F68–Ta65": 104, "Ta55–F68–Ta65": 88, "Ta56–F68–Ta65": 146}, "imaginary_wavenumber_per_cm": 115, "bonded_neighbours_Å": {"Ta51": "F68 2.19, 10 Ta at 2.78 to 3.49", "Ta55": "F68 2.16, 11 Ta at 2.77 to 3.50", "Ta56": "10 Ta at 2.74 to 3.49", "Ta65": "O66 1.96, Ta50 2.53, Ta54 2.58, Ta49 3.10, Ta55 3.47", "F68": "Ta55 2.16, Ta51 2.19"}, "bader_charges_e": {"Ta51": 0.19, "Ta55": 0.26, "Ta56": -0.14, "Ta65": 0.55, "F68": -0.81}, "work_function_eV": 4.25, "dipole_e_Å": 0.53, "other_bonds_since_the_reactants": "Ta54–O66, Ta57–F67 and Ta61–F67 formed, and Ta52–F68, Ta53–Ta65, Ta58–F67 and Ta63–F67 parted"}, {"state": "the path's end", "is": "a minimum", "energy_eV": 0.14, "lengths_Å": {"Ta65–F68": 2.01, "Ta51–F68": 3.45, "Ta55–F68": 2.26, "Ta56–F68": 4.16}, "bonded_neighbours_Å": {"Ta51": "10 Ta at 2.76 to 3.36", "Ta55": "F68 2.26, 11 Ta at 2.80 to 3.44", "Ta56": "10 Ta at 2.76 to 3.36", "Ta65": "F68 2.01, O66 2.02, Ta54 2.56, Ta50 2.60, Ta55 3.15, Ta49 3.26", "F68": "Ta65 2.01, Ta55 2.26"}, "bader_charges_e": {"Ta51": -0.09, "Ta55": 0.28, "Ta56": -0.11, "Ta65": 0.82, "F68": -0.78}, "work_function_eV": 4.36, "dipole_e_Å": 0.45, "other_bonds_since_the_reactants": "Ta54–O66, Ta55–Ta65, Ta57–F67 and Ta61–F67 formed, and Ta52–F68, Ta53–Ta65, Ta58–F67 and Ta63–F67 parted"}, {"state": "the surface after the step", "is": "a minimum", "bonded_neighbours_Å": {"Ta51": "10 Ta at 2.77 to 3.38", "Ta55": "10 Ta at 2.76 to 3.38", "Ta56": "10 Ta at 2.76 to 3.38"}, "bader_charges_e": {"Ta51": -0.13, "Ta55": -0.13, "Ta56": -0.14}, "work_function_eV": 4.79, "dipole_e_Å": 0.17}, {"state": "the leaving gas", "is": "a molecule of TaOF", "lengths_Å": {"Ta65–F68": 1.85}, "bonded_neighbours_Å": {"Ta65": "O66 1.70, F68 1.85", "F68": "Ta65 1.85"}, "bader_charges_e": {"Ta65": 1.6, "F68": -0.67}, "homo_lumo_gap_eV": {"r²SCAN+rVV10": 2.16}}]}, "structures": {"about": "Positions in Å of the reacting groups and the atoms that hold them, with the vacuum along +z. The minima and saddles are r²SCAN+rVV10's. The slab is periodic in its plane, so two bonded atoms may be printed a cell apart.", "the path's start": "Ta49 3.76 5.25 12.93; Ta50 2.87 7.92 12.95; Ta51 1.95 10.63 12.84; Ta52 4.76 2.52 12.96; Ta53 6.65 5.59 13.01; Ta54 5.81 8.27 12.74; Ta55 4.76 10.85 12.95; Ta56 3.85 13.50 12.95; Ta65 4.78 7.31 14.84; O66 5.13 5.48 14.49; F68 2.37 13.68 14.46", "saddle 1": "Ta49 3.76 5.27 12.92; Ta50 2.85 7.93 12.96; Ta51 1.93 10.61 12.86; Ta52 4.76 2.53 12.95; Ta53 6.62 5.59 12.99; Ta54 5.75 8.26 12.74; Ta55 4.78 10.86 12.93; Ta56 3.87 13.52 12.97; Ta65 4.78 7.28 14.86; O66 5.13 5.46 14.49; F68 2.37 13.61 14.46", "saddle 2": "Ta49 3.75 5.27 12.93; Ta50 2.85 7.93 12.95; Ta51 1.91 10.61 12.87; Ta52 4.76 2.54 12.94; Ta53 6.62 5.56 12.99; Ta54 5.78 8.26 12.73; Ta55 4.78 10.85 12.93; Ta56 3.86 13.53 12.98; Ta65 4.79 7.30 14.84; O66 5.12 5.47 14.50; F68 2.37 13.59 14.47", "saddle 3": "Ta49 3.77 5.27 12.93; Ta50 2.86 7.96 12.94; Ta51 1.88 10.65 12.94; Ta52 4.73 2.57 12.89; Ta53 6.63 5.53 13.02; Ta54 5.77 8.24 12.73; Ta55 4.79 10.82 12.93; Ta56 3.85 13.53 12.96; Ta65 4.78 7.29 14.85; O66 5.15 5.46 14.53; F68 2.40 12.87 14.39", "saddle 4": "Ta49 3.79 5.28 12.95; Ta50 2.87 7.97 12.93; Ta51 1.88 10.65 12.96; Ta52 4.79 2.58 12.84; Ta53 6.64 5.48 13.04; Ta54 5.79 8.25 12.72; Ta55 4.81 10.82 12.94; Ta56 3.86 13.53 12.95; Ta65 4.78 7.35 14.85; O66 5.12 5.51 14.57; F68 2.89 12.08 14.29", "saddle 5": "Ta49 3.81 5.35 12.96; Ta50 2.81 7.99 12.86; Ta51 1.89 10.67 12.97; Ta52 4.78 2.64 12.80; Ta53 6.68 5.37 12.98; Ta54 5.76 8.23 12.83; Ta55 4.82 10.77 12.93; Ta56 3.85 13.48 12.98; Ta65 4.37 7.57 14.93; O66 5.21 5.94 14.45; F68 3.31 11.76 14.31", "saddle 6": "Ta49 3.83 5.40 12.98; Ta50 2.71 7.94 12.70; Ta51 1.88 10.64 13.04; Ta52 4.81 2.65 12.86; Ta53 6.67 5.42 12.98; Ta54 5.72 8.15 12.85; Ta55 4.77 10.75 13.00; Ta56 3.82 13.54 12.91; Ta65 4.08 7.88 14.82; O66 5.28 6.42 14.29; F68 3.37 10.59 14.64", "the path's end": "Ta49 3.84 5.43 13.00; Ta50 2.72 8.01 12.74; Ta51 1.86 10.73 12.93; Ta52 4.83 2.69 12.88; Ta53 6.68 5.40 12.98; Ta54 5.76 8.10 12.78; Ta55 4.75 10.68 13.14; Ta56 3.83 13.45 12.92; Ta65 4.25 8.08 14.85; O66 5.29 6.45 14.27; F68 4.30 10.04 15.26"}, "notes_on_the_results": {"doubts": ["By intermediate 2, Ta61–F67 formed, and Ta58–F67 parted too. The equation doesn't show that, and the energies include it."]}, "run_times": ["search for an adatom's site with the learned potential PET-MAD and D3(BJ), 2 runs (70 atoms): 269 to 310 s each on 16 vCPUs (Intel Xeon).", "r²SCAN+rVV10 relaxation, with the learned potential PET-MAD choosing the steps, 9 runs (67 to 70 atoms): 369 to 1,622 s each on 16 vCPUs (AMD EPYC, AMD EPYC 9755, Intel Xeon).", "r²SCAN+rVV10 single point, with a search for lower electronic states, 9 runs (67 to 70 atoms): 2,428 to 7,212 s each on 16 vCPUs (AMD EPYC, AMD EPYC 9755, Intel Xeon 6975P-C).", "r²SCAN+rVV10 relaxations of a molecule in the DFT code, from several shapes and spins (3 atoms): 353 s on 8 vCPUs (AMD EPYC).", "starts for a second search with the learned potential PET-MAD and D3(BJ), 2 runs (70 atoms): 285 to 286 s each on 8 vCPUs (Intel Xeon).", "searches for saddles and their ends with a learned potential, and not DFT, 7 runs (70 atoms): 30 to 110 s each on one shared H100.", "single points on a second search's paths with the learned potential PET-MAD and D3(BJ), 2 runs (70 atoms): 39 to 45 s each on 4 vCPUs (AMD EPYC).", "search for the step's paths with the learned potential PET-MAD and D3(BJ), 2 runs (70 atoms): 442 to 2,074 s each on 16 vCPUs (AMD EPYC, Intel Xeon).", "r²SCAN+rVV10 relaxation, with the learned potential PET-MAD choosing the steps, 6 runs (67 to 70 atoms): 526 to 1,910 s each on 32 vCPUs (AMD EPYC, AMD EPYC 9755, Intel Xeon).", "r²SCAN+rVV10 single point, with a search for lower electronic states, 23 runs (67 to 70 atoms): 1,047 to 2,906 s each on 32 vCPUs (AMD EPYC, AMD EPYC 9755, Intel Xeon, Intel Xeon 6975P-C).", "r²SCAN+rVV10 search for saddles and their ends in the DFT code, with the learned potential PET-MAD choosing the steps, 2 runs (70 atoms): 10,531 to 18,242 s each on 32 vCPUs (AMD EPYC, Intel Xeon).", "relaxations with the learned potential PET-MAD and D3(BJ) (67 atoms): 230 s on 8 vCPUs (AMD EPYC).", "r²SCAN+rVV10 relaxation of a molecule in the DFT code, with the learned potential PET-MAD choosing the steps, 2 runs (3 atoms): 105 to 263 s each on 8 vCPUs (AMD EPYC).", "r²SCAN+rVV10 single point of a molecule in the DFT code, with a search for lower electronic states, 2 runs (3 atoms): 92 to 236 s each on 8 vCPUs (AMD EPYC, Intel Xeon).", "rev-vdW-DF2 single point of a molecule in the DFT code, with a search for lower electronic states (3 atoms): 100 s on 8 vCPUs (Intel Xeon).", "RPBE single point of a molecule in the DFT code, with a search for lower electronic states (3 atoms): 83 s on 8 vCPUs (Intel Xeon).", "rev-vdW-DF2 single point, with a search for lower electronic states, 2 runs (70 atoms): 1,503 to 1,775 s each on 16 vCPUs (AMD EPYC 9755).", "RPBE single point, with a search for lower electronic states, 2 runs (70 atoms): 1,623 to 1,628 s each on 16 vCPUs (AMD EPYC 9755).", "rev-vdW-DF2 single points on 3 structures in the DFT code, with a search for lower electronic states (70 atoms): 4,567 s on 16 vCPUs (Intel Xeon).", "RPBE single points on 3 structures in the DFT code, with a search for lower electronic states (70 atoms): 5,092 s on 16 vCPUs (Intel Xeon).", "r²SCAN+rVV10 force constants by finite differences in the DFT code, 7 runs (67 to 70 atoms): 1,973 to 9,281 s each on 16 vCPUs (AMD EPYC, AMD EPYC 9755, Intel Xeon 6975P-C, Intel Xeon Platinum 8259CL).", "r²SCAN+rVV10 force constants by finite differences in the DFT code (3 atoms): 134 s on 8 vCPUs (Intel Xeon).", "search for paths from an adatom's other sides with the learned potential PET-MAD and D3(BJ) (70 atoms): 419 s on 16 vCPUs (AMD EPYC).", "rev-vdW-DF2 single points on 3 structures in the DFT code, with a search for lower electronic states (70 atoms): 1,519 s on 32 vCPUs (Intel Xeon 6975P-C).", "RPBE single points on 3 structures in the DFT code, with a search for lower electronic states (70 atoms): 1,533 s on 32 vCPUs (Intel Xeon 6975P-C).", "r²SCAN+rVV10 force constants by finite differences in the DFT code, 2 runs (70 atoms): 7,632 to 8,964 s each on 32 vCPUs (AMD EPYC 9755, Intel Xeon 6975P-C).", "relaxations with a learned potential, and not DFT (70 atoms): 1 s on one shared H100.", "r²SCAN+rVV10 rough relaxation of a proposed saddle across its mode in the DFT code, with the learned potential PET-MAD choosing the steps, 6 runs (70 atoms): 1,239 to 3,003 s each on 32 vCPUs (AMD EPYC 9755).", "r²SCAN+rVV10 rough relaxation of a proposed minimum in the DFT code, with the learned potential PET-MAD choosing the steps, 5 runs (70 atoms): 1,170 to 2,013 s each on 32 vCPUs (AMD EPYC 9755).", "a run of the DFT code that needed more memory (70 atoms): 6,602 s on 32 vCPUs (Intel Xeon 6975P-C).", "r²SCAN+rVV10 search for saddles and their ends in the DFT code, with the learned potential PET-MAD choosing the steps (70 atoms): 12,078 s on 60 vCPUs (AMD EPYC).", "rev-vdW-DF2 single points on 7 structures in the DFT code, with a search for lower electronic states (70 atoms): 8,146 s on 16 vCPUs (Intel Xeon 6975P-C).", "RPBE single points on 7 structures in the DFT code, with a search for lower electronic states (70 atoms): 9,960 s on 16 vCPUs (AMD EPYC 9755)."]}